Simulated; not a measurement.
{"formula": "ScWMo", "space_group": "Imma", "property": "relaxed structure and formation energy", "method": {"name": "r²SCAN", "program": "dft", "known_error": "On alloys and other crystals with few anions or none in our tests, it missed measured formation enthalpies by 0.05 eV per atom and volumes by 1.5% on average. Its competing phases and elements may have used any of our builds. Put on one zero, their energies agreed within 0.13 meV per atom in nine of ten, but about one magnetic run in fifty ended in another state."}, "notes": ["A learned potential took the relaxation's first steps, and DFT finished it. No distortion of lower symmetry was looked for, except any that an order of spins or orbitals brings, so the crystal may be unstable against one.", "The values with spin–orbit coupling rest on a further run, with no atom moved. All the others leave it out.", "The hull is built from a list of measured and predicted phases of these elements, in the same method. Most of those were relaxed by a learned potential and then loosely by DFT, which in a few left the potential's cell as it was.", "In our tests the cohesive energies of 22 transition metals missed by 0.4 eV per atom on average, and a compound carries its elements' errors in proportion.", "The states at the Fermi level are averaged over about 0.1 eV.", "Our list of phases has no other structure of this formula, so none was compared."], "structure": {"cell": {"a": 5.347, "b": 5.39, "c": 7.596}, "sites": [["Sc", "4e", 0, 0.25, 0.6253], ["W", "4a", 0, 0, 0], ["Mo", "4c", 0.25, 0.25, 0.25]], "relaxed_in": "r²SCAN", "before_relaxation": {"source": "a calculated one from the Alexandria database", "space_group": "Imma", "cell": {"a": 5.365, "b": 5.401, "c": 7.631}, "sites": [["Sc", "4e", 0, 0.25, 0.6252], ["W", "4a", 0, 0, 0], ["Mo", "4c", 0.25, 0.25, 0.25]]}}, "values": {"formation_energy_eV_per_atom": 0.057, "energy_above_hull_meV_per_atom": 62, "cohesive_energy_eV_per_atom": 5.82, "band_gap_eV": 0.0, "states_at_fermi_level_per_eV_per_atom": 1.04, "unenhanced_sommerfeld_coefficient_mJ_per_K2_per_mol_of_atoms": 2.44, "density_g_per_cm3": 9.85, "volume_Å3_per_atom": 18.25, "magnetic_order": "none", "formation_energy_with_spin_orbit_eV_per_atom": 0.066, "band_gap_with_spin_orbit_eV": 0.0, "states_at_fermi_level_with_spin_orbit_per_eV_per_atom": 1.04, "dimensions_of_bonding": 3, "is_polar": false, "nearest_neighbours_Å": {"Mo–Mo": 2.67, "W–Mo": 2.69, "Sc–W": 3.14}, "neighbours": {"Sc": "6 W (4 at 3.14 and 2 at 3.15 Å), 6 Mo at 3.15 Å and 4 Sc (2 at 3.28 and 2 at 3.30 Å)", "W": "4 Mo at 2.69 Å, 2 W at 2.70 Å and 6 Sc (4 at 3.14 and 2 at 3.15 Å) [icosahedron]", "Mo": "2 Mo at 2.67 Å, 4 W at 2.69 Å and 6 Sc at 3.15 Å [icosahedron]"}, "lowest_mixture_of_other_formulas": [{"formula": "WMo", "space_group": "Pm-3m", "share_of_atoms": 0.667, "formation_energy_eV_per_atom": -0.008, "structure_is_from": "OQMD"}, {"formula": "Sc", "share_of_atoms": 0.333}], "energy_above_that_mixture_meV_per_atom": 62}, "notes_on_the_results": {"notes": ["The formation energy is relative to hcp Sc (ferromagnetic in r²SCAN, unlike the real metal; the moments lower that metal by about 40 meV per Sc atom), bcc W and bcc Mo.", "No lower state came from starting with parallel or opposed spins."]}, "run_times": {"relaxation_and_ground_state": ["The learned potential PET-MAD, first guess at the structure, which DFT may not use (6 atoms): 11 s on 4 vCPUs (AMD EPYC).", "r²SCAN single point, 15 runs: from 8 s (6 atoms, 320 k-points, light settings) to 26 s (12 atoms, 150 k-points, spin-polarised, light settings) on 4 vCPUs (AMD EPYC), summing to 3.6 min.", "r²SCAN single point, 3 runs (spin-polarised, light settings): from 8 s (6 atoms, 300 k-points) to 14 s (12 atoms, 192 k-points) on 16 vCPUs (AMD EPYC), summing to 34 s.", "r²SCAN relaxation (6 atoms, 7×7×7 k-mesh, 5 steps): 15 s on 4 vCPUs (AMD EPYC).", "r²SCAN relaxation (6 atoms, 9×9×9 k-mesh, 4 steps): 11 s on 16 vCPUs (AMD EPYC).", "r²SCAN single point with band energies (6 atoms, 432 k-points, bands at 280 k-points): 22 s on 4 vCPUs (AMD EPYC).", "r²SCAN single point with density of states (6 atoms, 6×6×6 k-mesh, 12×12×12 k-mesh for the density of states): 13 s on 4 vCPUs (AMD EPYC).", "r²SCAN+SOC single point with density of states (6 atoms, 6×6×6 k-mesh, 12×12×12 k-mesh for the density of states): 22 s on 16 vCPUs (AMD EPYC).", "Together these used 37 vCPU-minutes."]}}